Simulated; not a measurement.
{"formula": "GeAs2O7", "space_group": "P-1", "property": "electronic permittivity and Born charges", "method": {"name": "HSE06 perturbation theory, with the ions held, on the structure from r²SCAN", "program": "dft", "known_error": "In our tests of HSE06 on 19 crystals without moments, the electronic permittivity was typically 2% from the measured one, and at worst 35% too low."}, "notes": ["The indices and the reflectance, at normal incidence, hold well below the gap and above the vibrations, and the polarisability is by Clausius and Mossotti's relation. A single permittivity is a mean over directions, and the single index and the reflectance follow from the mean electronic permittivity. The principal indices are listed lowest first, and the birefringence is their spread.", "Tensors have x along a and y in the plane of a and b, and a Born tensor is that of the atom at its site's listed position, with a row for each direction of the field. An element's sites are numbered in the structure's order.", "The structure's stability wasn't tested in HSE06.", "The remaining notes are on the crystal's structure and ground state.", "The gap in r²SCAN is typically 20 to 30% too narrow, by our tests."], "structure": {"cell": {"a": 4.831, "b": 7.012, "c": 7.926, "alpha": 90.84, "beta": 92.68, "gamma": 104.26}, "sites": [["Ge", "1a", 0, 0, 0], ["Ge", "1h", 0.5, 0.5, 0.5], ["As", "2i", 0.0267, 0.6346, 0.2589], ["As", "2i", 0.3987, 0.7642, 0.8084], ["O", "2i", 0.1426, 0.8384, 0.1498], ["O", "2i", 0.1501, 0.3387, 0.5699], ["O", "2i", 0.1949, 0.5398, 0.8786], ["O", "2i", 0.2091, 0.9326, 0.822], ["O", "2i", 0.311, 0.2088, 0.0619], ["O", "2i", 0.3205, 0.5535, 0.2997], ["O", "2i", 0.4425, 0.7309, 0.6022]], "relaxed_in": "r²SCAN", "starting_structure": "a guess, made by putting other elements into another crystal's structure, and relaxing or resizing it with learned potentials"}, "values": {"electronic_permittivity": 2.97, "refractive_index": 1.72, "principal_refractive_indices": [1.699, 1.723, 1.745], "birefringence": 0.046, "reflectance_below_the_gap": 0.07, "electronic_polarisability_Å3_per_formula_unit": 12.3, "electronic_permittivity_tensor": [[3.04, -0.01, -0.02], [-0.01, 2.92, 0.04], [-0.02, 0.04, 2.94]], "born_charges_e": [{"site": "Ge1", "mean": 4.67, "tensor": [[4.8, 0.82, -0.75], [-1.16, 4.99, 0.1], [0.75, 0.28, 4.23]]}, {"site": "Ge2", "mean": 4.27, "tensor": [[4.9, -0.12, 0.85], [-0.3, 3.25, -0.08], [-1.2, 0.45, 4.65]]}, {"site": "As1", "mean": 3.74, "tensor": [[3.77, -0.16, 0.07], [0.45, 3.74, -0.26], [0.31, -0.7, 3.73]]}, {"site": "As2", "mean": 3.68, "tensor": [[3.81, -0.06, -0.19], [0.38, 3.87, 0.71], [-0.14, 0.82, 3.36]]}, {"site": "O1", "mean": -1.82, "tensor": [[-1.24, 0.14, -0.12], [0.21, -2.38, 0.96], [-0.2, 0.94, -1.83]]}, {"site": "O2", "mean": -1.6, "tensor": [[-2.0, -0.36, 0.57], [-0.32, -1.11, 0.21], [0.68, 0.28, -1.71]]}, {"site": "O3", "mean": -1.67, "tensor": [[-1.34, -0.69, -0.04], [-0.74, -2.4, -0.29], [-0.1, -0.36, -1.26]]}, {"site": "O4", "mean": -1.7, "tensor": [[-2.04, 0.52, 0.63], [0.73, -1.63, -0.46], [0.53, -0.47, -1.42]]}, {"site": "O5", "mean": -1.76, "tensor": [[-2.17, -0.58, -0.57], [-0.62, -1.64, -0.53], [-0.69, -0.45, -1.46]]}, {"site": "O6", "mean": -1.73, "tensor": [[-2.35, 0.54, -0.75], [0.39, -1.09, 0.26], [-0.6, 0.3, -1.74]]}, {"site": "O7", "mean": -1.63, "tensor": [[-1.29, 0.3, 0.34], [0.25, -1.48, -0.61], [0.43, -0.73, -2.11]]}]}, "ground_state": {"method": "r²SCAN", "program": "dft", "energy_above_hull_meV_per_atom": 0, "magnetic_order": "none"}, "run_times": {"this_property": ["HSE06 single point (20 atoms, 12 k-points): 11 s on 16 vCPUs (AMD EPYC).", "HSE06 DFPT permittivity and Born charges with their ground state (20 atoms, 12 k-points, further k-points of its own for the field's response): 81 s on 16 vCPUs (AMD EPYC).", "Together these used 25 vCPU-minutes."]}}